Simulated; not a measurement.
{"formula": "TaSiAs", "space_group": "P4/nmm", "property": "electron–phonon coupling and superconductivity", "method": {"name": "Harmonic phonons and their coupling to the electrons by linear response in r²SCAN, without spin–orbit coupling, and then the isotropic Eliashberg equations, with an assumed μ* of 0.13, the conventional value (arXiv:cond-mat/9604124), which we take at the phonons' root mean square energy", "program": "dft", "known_error": "In our tests on 39 superconductors it gave 0.3 to 5.5 times the measured transition temperature, and typically 1.3 times, on 20 its λ was typically 1.5 times the value inferred from experiment, and a few metals that hardly superconduct, or don't, got transitions of up to 12 K."}, "notes": ["The mesh of phonons stands for a supercell 13 Å wide. The electrons' smearing of 0.4 eV, with which the phonons were calculated, can hide a weak charge-density wave. For the sums over the Fermi surface, the phonons and their coupling were interpolated onto a much denser mesh.", "Spin–orbit coupling is left out, which may matter with Ta.", "A transition temperature of zero means that none was found down to 0.1 K."], "values": {"electron_phonon_coupling_lambda": 0.28, "lambda_by_the_element_that_moves": {"Ta": 0.13, "Si": 0.05, "As": 0.11}, "three_lowest_branches_share_of_lambda_percent": 27, "most_strongly_coupled_share_of_the_zone_that_gives_half_of_lambda_percent": 16, "superconducting_temperature_K": 0.0, "superconducting_temperature_at_other_mu_star_K": {"0.10": 0, "0.16": 0}, "superconducting_temperature_anisotropic_K": 0.0, "sommerfeld_coefficient_with_phonon_enhancement_mJ_per_K2_per_mol_of_formula_units": 2.1, "states_of_both_spins_at_fermi_level_per_eV_per_atom": 0.23, "plasma_energy_eV": 2.8, "root_mean_square_fermi_speed_1e6_m_per_s": 0.45, "coupling_weighted_logarithmic_mean_phonon_energy_meV": 19, "coupling_weighted_root_mean_square_phonon_energy_meV": 24, "lambda_times_mean_square_phonon_energy_meV2": 170, "phonon_energy_below_which_half_of_lambda_lies_meV": 20, "highest_phonon_energy_meV": 58}, "structure": {"origin_choice": 2, "cell": {"a": 3.502, "c": 7.869}, "sites": [["Ta", "2c", 0.25, 0.25, 0.2546], ["Si", "2a", 0.75, 0.25, 0], ["As", "2c", 0.25, 0.25, 0.6126]], "relaxed_in": "r²SCAN", "starting_structure": "a measured one from the Crystallography Open Database"}, "ground_state": {"method": "r²SCAN", "program": "dft", "energy_above_hull_meV_per_atom": 0, "magnetic_order": "none"}, "notes_on_the_results": {"notes": ["With an eighth of the points on the mesh for the Fermi surface, λ comes out 6% lower. That is usually mostly the coarser mesh's own error, and no error bar. The full mesh's density of states is within 3% of the converged one. The phonons' own mesh wasn't refined. At q = (0, 0, 0.5), q = (0.5, 0, 0.5) and q = (0.5, 0.5, 0.5) in the reciprocal axes of the cell that is given, where a distortion would double the primitive cell, the phonons are merely interpolated, so an instability there could be missed."]}, "run_times": {"this_property": ["r²SCAN single point, 2 runs (6 atoms): 5 s (100 k-points) and 10 s (968 k-points) on 4 vCPUs.", "r²SCAN relaxation (6 atoms, 384 k-points, 3 steps): 4 s on 4 vCPUs (AMD EPYC 9R45).", "r²SCAN DFPT electron–phonon coupling with its ground state, Boltzmann resistivity and Eliashberg equations (6 atoms, 432 k-points, 16-point q-mesh, 8,192-point fine k- and q-mesh): 17 min on 60 vCPUs (Intel Xeon).", "Together these used 17 vCPU-hours."]}}